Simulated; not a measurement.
{"material": "monolayer WSSe (S side down) on IrO₂(110)", "family": "contacts to monolayer semiconductors", "design": {"channel": "S-down-WSSe", "contact": "IrO2", "face": null}, "system": "monolayer WSSe (S side down) on IrO₂(110)", "channel": "WSSe (S side down)", "contact": "IrO₂", "contact_structure": "rutile", "contact_face": "(110)", "method": "One unstrained sheet on a slab of the contact, relaxed in r²SCAN+rVV10 by our DFT code, with 0.1 eV of Gaussian smearing, from a structure that the learned potential PET-MAD had chosen and relaxed. The free sheet's HSE06 band edges, with spin–orbit shifts from r²SCAN in VASP, are placed by the electrostatic potential at the sheet's innermost atoms. The values are the cells' weighted mean.", "check_against_measurements": {"summary": "Against published spectra of 18 monolayers on clean conductors (such as those of Bruix et al.), hole barriers were 0.20 eV off (root mean square, and 0.64 at worst), and the change from one channel to another 0.13 eV off, while three monolayer transistors' electron barriers (Xing et al. and Liu et al.) were 0.16 to 0.63 eV under the calculated ones. The change from one contact to another is much less sure: in those spectra it was 0.23 eV off, no better than predicting no change (0.20), and in devices, mostly of thicker flakes that were calculated as one sheet, it was 0.34 eV off against 0.42, a gain that rests on one laboratory's series, with only 5 of 14 large calculated changes measured at half their size or more. One more measured contact gave no result, as its relaxation didn't settle. A later comparison, with one spectrum each of MoSSe, WSSe, PtTe₂, phosphorene, arsenene and PbI₂ (such as that of Sakano et al.), was worse: their hole barriers were 0.38 eV off (0.73 for phosphorene), and a change of channel 0.41 eV, against 0.73 for predicting none. Beyond those, only the dichalcogenides of Mo and W, PtSe₂, InSe and GaSe were compared. The other properties, the metallic compounds and most of the other contacts weren't.", "properties": {"electron barrier": {"bar": "missed, with an error of 0.23 eV in a change of contact in spectra, against 0.20 for predicting no change, though it met the bar in devices and, over all the spectra, for a change of channel", "least_change_taken_as_resolved": "0.45 eV"}, "hole barrier": {"bar": "missed, with an error of 0.23 eV in a change of contact in spectra, against 0.20 for predicting no change, though it met the bar in devices and, over all the spectra, for a change of channel", "least_change_taken_as_resolved": "0.45 eV"}}, "failed": {"a barrier's change between two contacts, against spectra": "an error in a change of 0.23 eV, against a bar of 0.40 and 0.20 for predicting no change, though it beat that against devices"}}, "limits": "This is an ideal, clean and static contact to an undoped sheet, unlike a metal that is evaporated straight onto one. The free sheet's edges are moved rigidly, which leaves out the contact's screening of the gap and the mixing of their states. Barriers read from transistors can be far lower. Only pure Fe, Co and Ni have spin, and no charge density wave is looked for, though a contact's free top layer can relax into one. The sheet can shift one thin slab's work function by up to about 0.3 eV.", "notes": ["its edges are moved with the potential at its middle, so once carriers enter a band that lies on one side, the barriers can be off by about 0.3 eV"], "definitions": "The electron barrier is the sheet's conduction edge less the Fermi level, and the hole barrier the Fermi level less its valence edge. The spacing is between the two facing planes of atoms. The work of separation parts the two without letting either relax.", "free_sheet": {"structure": "Janus 2H", "lattice_A": [3.233, 3.233], "ionisation_energy_eV": 5.964, "electron_affinity_eV": 4.034}, "values": {"electron_barrier_eV": 1.257, "hole_barrier_eV": 0.673, "work_function_of_slab_underside_eV": 6.057, "vacuum_level_change_on_adding_sheet_eV": -1.473, "rigid_work_of_separation_J_per_m2": 0.652, "spacing_between_outer_planes_A": 2.059}, "cells": [{"contact_thickness": "9 planes", "contact_strains": [0.0448, -0.0246], "area_A2": 81.47, "weight": 0.5, "values": {"electron_barrier_eV": 1.25, "hole_barrier_eV": 0.68, "work_function_of_slab_underside_eV": 6.057, "vacuum_level_change_on_adding_sheet_eV": -1.48, "rigid_work_of_separation_J_per_m2": 0.648, "spacing_between_outer_planes_A": 2.065}, "largest_force_eV_per_A": 0.024, "structure_from_learned_potential": {"cell_A": [[3.233, 0.0, 0.0], [-1.616, 25.199, 0.0], [0.0, 0.0, 28.173]], "symbols": ["W", "S", "Se", "W", "S", "Se", "W", "S", "Se", "W", "S", "Se", "W", "S", "Se", "W", "S", "Se", "W", "S", "Se", "W", "S", "Se", "W", "S", "Se", "O", "O", "O", "O", "O", "O", "O", "O", "O", "O", "O", "O", "Ir", "Ir", "Ir", "Ir", "Ir", "Ir", "Ir", "Ir", "O", "O", "O", "O", "O", "O", "O", "O", "O", "O", "O", "O", "O", "O", "O", "O", "Ir", "Ir", "Ir", "Ir", "Ir", "Ir", "Ir", "Ir", "O", "O", "O", "O", "O", "O", "O", "O", "O", "O", "O", "O", "O", "O", "O", "O", "Ir", "Ir", "Ir", "Ir", "Ir", "Ir", "Ir", "Ir", "O", "O", "O", "O"], "positions_A": [[1.391, 9.79, 19.395], [1.399, 11.687, 17.937], [1.406, 11.623, 21.141], [3.027, 12.588, 19.466], [3.06, 14.454, 17.947], [3.059, 14.45, 21.173], [1.45, 15.385, 19.475], [1.482, 17.213, 17.907], [1.48, 17.286, 21.129], [3.104, 18.173, 19.405], [3.136, 20.006, 17.847], [3.125, 20.095, 21.042], [1.514, 20.985, 19.323], [1.516, 22.793, 17.708], [1.506, 22.898, 20.945], [3.121, 23.774, 19.219], [3.105, 25.654, 17.738], [3.098, 25.659, 20.907], [1.475, 26.602, 19.22], [1.44, 28.464, 17.656], [1.441, 28.454, 20.909], [3.047, 29.386, 19.213], [3.014, 31.313, 17.804], [3.02, 31.208, 20.976], [1.396, 32.208, 19.325], [1.386, 34.104, 17.821], [1.394, 34.018, 21.073], [-1.232, 18.897, 15.586], [-0.795, 12.604, 15.58], [-0.383, 6.254, 15.57], [-0.014, -0.029, 15.571], [0.569, 16.935, 14.51], [0.996, 10.624, 14.528], [1.384, 4.323, 14.493], [0.147, 23.238, 14.476], [0.215, 20.865, 14.535], [0.642, 14.555, 14.504], [1.066, 8.24, 14.508], [1.447, 1.954, 14.529], [-1.01, 15.745, 14.414], [-0.58, 9.429, 14.434], [-0.2, 3.141, 14.455], [-1.439, 22.057, 14.433], [0.395, 18.901, 14.45], [0.818, 12.591, 14.448], [1.225, 6.28, 14.434], [1.61, -0.007, 14.434], [-1.212, 18.899, 13.214], [-0.808, 12.599, 13.214], [-0.404, 6.3, 13.214], [0.0, 0.0, 13.214], [-1.414, 22.049, 12.49], [-1.01, 15.749, 12.49], [-0.606, 9.45, 12.49], [-0.202, 3.15, 12.49], [0.327, 20.104, 11.276], [0.731, 13.804, 11.276], [1.135, 7.504, 11.276], [1.539, 1.205, 11.276], [0.077, 23.994, 11.276], [0.481, 17.694, 11.276], [0.886, 11.395, 11.276], [1.29, 5.095, 11.276], [-1.212, 18.899, 11.281], [-0.808, 12.599, 11.281], [-0.404, 6.3, 11.281], [0.0, 0.0, 11.281], [0.202, 22.049, 11.281], [0.606, 15.749, 11.281], [1.01, 9.45, 11.281], [1.414, 3.15, 11.281], [-1.414, 22.049, 10.066], [-1.01, 15.749, 10.066], [-0.606, 9.45, 10.066], [-0.202, 3.15, 10.066], [0.0, 0.0, 9.354], [-1.212, 18.899, 9.354], [-0.808, 12.599, 9.354], [-0.404, 6.3, 9.354], [0.125, 23.254, 8.04], [0.529, 16.954, 8.04], [0.933, 10.654, 8.04], [1.337, 4.354, 8.04], [1.492, 1.945, 8.04], [0.279, 20.844, 8.04], [0.684, 14.544, 8.04], [1.088, 8.245, 8.04], [-1.414, 22.049, 8.132], [-1.01, 15.749, 8.132], [-0.606, 9.45, 8.132], [-0.202, 3.15, 8.132], [1.616, 0.0, 8.132], [0.404, 18.899, 8.132], [0.808, 12.599, 8.132], [1.212, 6.3, 8.132], [0.0, 0.0, 7.0], [-1.212, 18.899, 7.0], [-0.808, 12.599, 7.0], [-0.404, 6.3, 7.0]]}, "structure_after_dft": {"cell_A": [[3.233, 0.0, 0.0], [-1.616, 25.199, 0.0], [0.0, 0.0, 28.173]], "symbols": ["W", "S", "Se", "W", "S", "Se", "W", "S", "Se", "W", "S", "Se", "W", "S", "Se", "W", "S", "Se", "W", "S", "Se", "W", "S", "Se", "W", "S", "Se", "O", "O", "O", "O", "O", "O", "O", "O", "O", "O", "O", "O", "Ir", "Ir", "Ir", "Ir", "Ir", "Ir", "Ir", "Ir", "O", "O", "O", "O", "O", "O", "O", "O", "O", "O", "O", "O", "O", "O", "O", "O", "Ir", "Ir", "Ir", "Ir", "Ir", "Ir", "Ir", "Ir", "O", "O", "O", "O", "O", "O", "O", "O", "O", "O", "O", "O", "O", "O", "O", "O", "Ir", "Ir", "Ir", "Ir", "Ir", "Ir", "Ir", "Ir", "O", "O", "O", "O"], "positions_A": [[1.352, 9.798, 19.281], [1.355, 11.7, 17.853], [1.366, 11.598, 21.068], [2.986, 12.582, 19.396], [3.027, 14.449, 17.871], [3.029, 14.442, 21.109], [1.424, 15.37, 19.404], [1.477, 17.164, 17.804], [1.472, 17.292, 21.033], [3.101, 18.164, 19.293], [3.151, 19.965, 17.708], [3.136, 20.105, 20.914], [1.529, 20.955, 19.164], [1.538, 22.714, 17.467], [1.522, 22.912, 20.719], [3.137, 23.761, 18.978], [3.114, 25.657, 17.533], [3.108, 25.648, 20.692], [1.483, 26.587, 18.995], [1.428, 28.453, 17.364], [1.427, 28.455, 20.647], [3.031, 29.4, 18.96], [2.981, 31.372, 17.645], [2.994, 31.166, 20.81], [1.365, 32.205, 19.18], [1.344, 34.137, 17.68], [1.355, 34.0, 20.942], [-1.244, 18.894, 15.611], [-0.784, 12.628, 15.611], [-0.377, 6.283, 15.579], [-0.017, -0.064, 15.574], [0.569, 16.95, 14.516], [1.006, 10.64, 14.553], [1.384, 4.346, 14.522], [0.133, 23.254, 14.474], [0.203, 20.865, 14.551], [0.645, 14.558, 14.518], [1.076, 8.239, 14.507], [1.45, 1.943, 14.545], [-1.009, 15.754, 14.466], [-0.567, 9.434, 14.493], [-0.2, 3.149, 14.541], [-1.457, 22.071, 14.5], [0.39, 18.906, 14.472], [0.819, 12.602, 14.473], [1.225, 6.29, 14.446], [1.608, -0.009, 14.44], [-1.212, 18.899, 13.273], [-0.808, 12.599, 13.273], [-0.404, 6.3, 13.273], [0.0, 0.0, 13.273], [-1.414, 22.049, 12.558], [-1.01, 15.749, 12.558], [-0.606, 9.45, 12.558], [-0.202, 3.15, 12.558], [0.327, 20.104, 11.339], [0.731, 13.804, 11.339], [1.135, 7.504, 11.339], [1.539, 1.205, 11.339], [0.077, 23.994, 11.339], [0.481, 17.694, 11.339], [0.886, 11.395, 11.339], [1.29, 5.095, 11.339], [-1.212, 18.899, 11.342], [-0.808, 12.599, 11.342], [-0.404, 6.3, 11.342], [0.0, 0.0, 11.342], [0.202, 22.049, 11.342], [0.606, 15.749, 11.342], [1.01, 9.45, 11.342], [1.414, 3.15, 11.342], [-1.414, 22.049, 10.133], [-1.01, 15.749, 10.133], [-0.606, 9.45, 10.133], [-0.202, 3.15, 10.133], [0.0, 0.0, 9.402], [-1.212, 18.899, 9.402], [-0.808, 12.599, 9.402], [-0.404, 6.3, 9.402], [0.125, 23.254, 8.144], [0.529, 16.954, 8.144], [0.933, 10.654, 8.144], [1.337, 4.354, 8.144], [1.492, 1.945, 8.144], [0.279, 20.844, 8.144], [0.684, 14.544, 8.144], [1.088, 8.245, 8.144], [-1.414, 22.049, 8.21], [-1.01, 15.749, 8.21], [-0.606, 9.45, 8.21], [-0.202, 3.15, 8.21], [1.616, 0.0, 8.21], [0.404, 18.899, 8.21], [0.808, 12.599, 8.21], [1.212, 6.3, 8.21], [0.0, 0.0, 7.06], [-1.212, 18.899, 7.06], [-0.808, 12.599, 7.06], [-0.404, 6.3, 7.06]]}}, {"contact_thickness": "12 planes", "contact_strains": [0.0448, -0.0246], "area_A2": 81.47, "weight": 0.5, "values": {"electron_barrier_eV": 1.264, "hole_barrier_eV": 0.666, "work_function_of_slab_underside_eV": 6.057, "vacuum_level_change_on_adding_sheet_eV": -1.466, "rigid_work_of_separation_J_per_m2": 0.656, "spacing_between_outer_planes_A": 2.054}, "largest_force_eV_per_A": 0.008, "structure_from_learned_potential": {"cell_A": [[3.233, 0.0, 0.0], [-1.616, 25.199, 0.0], [0.0, 0.0, 31.338]], "symbols": ["W", "S", "Se", "W", "S", "Se", "W", "S", "Se", "W", "S", "Se", "W", "S", "Se", "W", "S", "Se", "W", "S", "Se", "W", "S", "Se", "W", "S", "Se", "O", "O", "O", "O", "O", "O", "O", "O", "O", "O", "O", "O", "Ir", "Ir", "Ir", "Ir", "Ir", "Ir", "Ir", "Ir", "O", "O", "O", "O", "O", "O", "O", "O", "O", "O", "O", "O", "O", "O", "O", "O", "Ir", "Ir", "Ir", "Ir", "Ir", "Ir", "Ir", "Ir", "O", "O", "O", "O", "O", "O", "O", "O", "O", "O", "O", "O", "O", "O", "O", "O", "Ir", "Ir", "Ir", "Ir", "Ir", "Ir", "Ir", "Ir", "O", "O", "O", "O", "O", "O", "O", "O", "Ir", "Ir", "Ir", "Ir", "Ir", "Ir", "Ir", "Ir", "O", "O", "O", "O", "O", "O", "O", "O", "O", "O", "O", "O"], "positions_A": [[1.39, 9.796, 22.561], [1.397, 11.692, 21.102], [1.404, 11.629, 24.306], [3.024, 12.594, 22.631], [3.056, 14.459, 21.112], [3.055, 14.455, 24.338], [1.446, 15.39, 22.639], [1.477, 17.218, 21.072], [1.474, 17.292, 24.294], [3.099, 18.178, 22.57], [3.131, 20.011, 21.012], [3.119, 20.099, 24.207], [1.509, 20.99, 22.488], [1.511, 22.799, 20.875], [1.502, 22.903, 24.112], [3.116, 23.78, 22.386], [3.102, 25.66, 20.904], [3.095, 25.665, 24.075], [1.472, 26.607, 22.387], [1.439, 28.47, 20.824], [1.44, 28.459, 24.076], [3.046, 29.393, 22.38], [3.013, 31.318, 20.97], [3.02, 31.215, 24.143], [1.395, 32.213, 22.492], [1.386, 34.11, 20.988], [1.394, 34.024, 24.238], [-1.232, 18.897, 18.746], [-0.794, 12.604, 18.741], [-0.382, 6.256, 18.731], [-0.014, -0.027, 18.732], [0.57, 16.935, 17.664], [0.997, 10.624, 17.683], [1.385, 4.323, 17.648], [0.147, 23.238, 17.631], [0.215, 20.866, 17.69], [0.643, 14.556, 17.658], [1.067, 8.241, 17.661], [1.447, 1.955, 17.684], [-1.01, 15.745, 17.564], [-0.579, 9.43, 17.584], [-0.199, 3.142, 17.605], [-1.44, 22.056, 17.584], [0.395, 18.901, 17.61], [0.818, 12.591, 17.608], [1.226, 6.28, 17.594], [1.61, -0.006, 17.593], [-1.212, 18.899, 16.376], [-0.808, 12.599, 16.376], [-0.404, 6.3, 16.376], [0.0, 0.0, 16.376], [-1.414, 22.049, 15.638], [-1.01, 15.749, 15.638], [-0.606, 9.45, 15.638], [-0.202, 3.15, 15.638], [0.327, 20.104, 14.444], [0.731, 13.804, 14.444], [1.135, 7.504, 14.444], [1.539, 1.205, 14.444], [0.077, 23.994, 14.444], [0.481, 17.694, 14.444], [0.886, 11.395, 14.444], [1.29, 5.095, 14.444], [-1.212, 18.899, 14.445], [-0.808, 12.599, 14.445], [-0.404, 6.3, 14.445], [0.0, 0.0, 14.445], [0.202, 22.049, 14.445], [0.606, 15.749, 14.445], [1.01, 9.45, 14.445], [1.414, 3.15, 14.445], [-1.414, 22.049, 13.229], [-1.01, 15.749, 13.229], [-0.606, 9.45, 13.229], [-0.202, 3.15, 13.229], [0.0, 0.0, 12.49], [-1.212, 18.899, 12.49], [-0.808, 12.599, 12.49], [-0.404, 6.3, 12.49], [0.125, 23.254, 11.27], [0.529, 16.954, 11.27], [0.933, 10.654, 11.27], [1.337, 4.354, 11.27], [1.492, 1.945, 11.27], [0.279, 20.844, 11.27], [0.684, 14.544, 11.27], [1.088, 8.245, 11.27], [-1.414, 22.049, 11.275], [-1.01, 15.749, 11.275], [-0.606, 9.45, 11.275], [-0.202, 3.15, 11.275], [1.616, 0.0, 11.275], [0.404, 18.899, 11.275], [0.808, 12.599, 11.275], [1.212, 6.3, 11.275], [0.0, 0.0, 10.071], [-1.212, 18.899, 10.071], [-0.808, 12.599, 10.071], [-0.404, 6.3, 10.071], [-0.202, 3.15, 9.352], [-1.414, 22.049, 9.352], [-1.01, 15.749, 9.352], [-0.606, 9.45, 9.352], [0.0, 0.0, 8.132], [-1.212, 18.899, 8.132], [-0.808, 12.599, 8.132], [-0.404, 6.3, 8.132], [1.414, 3.15, 8.132], [0.202, 22.049, 8.132], [0.606, 15.749, 8.132], [1.01, 9.45, 8.132], [1.539, 1.205, 8.041], [0.327, 20.104, 8.041], [0.731, 13.804, 8.041], [1.135, 7.504, 8.041], [1.29, 5.095, 8.041], [0.077, 23.994, 8.041], [0.481, 17.694, 8.041], [0.886, 11.395, 8.041], [-0.202, 3.15, 7.0], [-1.414, 22.049, 7.0], [-1.01, 15.749, 7.0], [-0.606, 9.45, 7.0]]}, "structure_after_dft": {"cell_A": [[3.233, 0.0, 0.0], [-1.616, 25.199, 0.0], [0.0, 0.0, 31.338]], "symbols": ["W", "S", "Se", "W", "S", "Se", "W", "S", "Se", "W", "S", "Se", "W", "S", "Se", "W", "S", "Se", "W", "S", "Se", "W", "S", "Se", "W", "S", "Se", "O", "O", "O", "O", "O", "O", "O", "O", "O", "O", "O", "O", "Ir", "Ir", "Ir", "Ir", "Ir", "Ir", "Ir", "Ir", "O", "O", "O", "O", "O", "O", "O", "O", "O", "O", "O", "O", "O", "O", "O", "O", "Ir", "Ir", "Ir", "Ir", "Ir", "Ir", "Ir", "Ir", "O", "O", "O", "O", "O", "O", "O", "O", "O", "O", "O", "O", "O", "O", "O", "O", "Ir", "Ir", "Ir", "Ir", "Ir", "Ir", "Ir", "Ir", "O", "O", "O", "O", "O", "O", "O", "O", "Ir", "Ir", "Ir", "Ir", "Ir", "Ir", "Ir", "Ir", "O", "O", "O", "O", "O", "O", "O", "O", "O", "O", "O", "O"], "positions_A": [[1.349, 9.801, 22.417], [1.353, 11.706, 20.994], [1.363, 11.599, 24.206], [2.984, 12.586, 22.536], [3.025, 14.453, 21.012], [3.027, 14.445, 24.251], [1.422, 15.374, 22.546], [1.475, 17.167, 20.946], [1.471, 17.296, 24.176], [3.099, 18.166, 22.435], [3.15, 19.965, 20.848], [3.136, 20.11, 24.053], [1.528, 20.958, 22.302], [1.538, 22.714, 20.601], [1.522, 22.918, 23.855], [3.137, 23.763, 22.111], [3.114, 25.658, 20.665], [3.108, 25.653, 23.821], [1.483, 26.591, 22.124], [1.428, 28.456, 20.489], [1.426, 28.459, 23.775], [3.031, 29.404, 22.087], [2.98, 31.379, 20.777], [2.992, 31.167, 23.939], [1.364, 32.21, 22.312], [1.341, 34.143, 20.814], [1.353, 34.002, 24.078], [-1.244, 18.895, 18.758], [-0.785, 12.626, 18.757], [-0.378, 6.283, 18.725], [-0.017, -0.06, 18.72], [0.569, 16.951, 17.658], [1.005, 10.641, 17.694], [1.383, 4.347, 17.664], [0.134, 23.255, 17.618], [0.203, 20.864, 17.692], [0.645, 14.557, 17.658], [1.076, 8.238, 17.65], [1.449, 1.943, 17.688], [-1.009, 15.754, 17.609], [-0.568, 9.434, 17.636], [-0.201, 3.15, 17.684], [-1.457, 22.071, 17.643], [0.39, 18.906, 17.615], [0.819, 12.601, 17.617], [1.225, 6.29, 17.59], [1.607, -0.008, 17.584], [-1.212, 18.899, 16.418], [-0.808, 12.599, 16.418], [-0.404, 6.3, 16.418], [0.0, 0.0, 16.418], [-1.414, 22.049, 15.7], [-1.01, 15.749, 15.7], [-0.606, 9.45, 15.7], [-0.202, 3.15, 15.7], [0.327, 20.104, 14.495], [0.731, 13.804, 14.495], [1.135, 7.504, 14.495], [1.539, 1.205, 14.495], [0.077, 23.994, 14.495], [0.481, 17.694, 14.495], [0.886, 11.395, 14.495], [1.29, 5.095, 14.495], [-1.212, 18.899, 14.495], [-0.808, 12.599, 14.495], [-0.404, 6.3, 14.495], [0.0, 0.0, 14.495], [0.202, 22.049, 14.495], [0.606, 15.749, 14.495], [1.01, 9.45, 14.495], [1.414, 3.15, 14.495], [-1.414, 22.049, 13.298], [-1.01, 15.749, 13.298], [-0.606, 9.45, 13.298], [-0.202, 3.15, 13.298], [0.0, 0.0, 12.538], [-1.212, 18.899, 12.538], [-0.808, 12.599, 12.538], [-0.404, 6.3, 12.538], [0.125, 23.254, 11.337], [0.529, 16.954, 11.337], [0.933, 10.654, 11.337], [1.337, 4.354, 11.337], [1.492, 1.945, 11.337], [0.279, 20.844, 11.337], [0.684, 14.544, 11.337], [1.088, 8.245, 11.337], [-1.414, 22.049, 11.34], [-1.01, 15.749, 11.34], [-0.606, 9.45, 11.34], [-0.202, 3.15, 11.34], [1.616, 0.0, 11.34], [0.404, 18.899, 11.34], [0.808, 12.599, 11.34], [1.212, 6.3, 11.34], [0.0, 0.0, 10.14], [-1.212, 18.899, 10.14], [-0.808, 12.599, 10.14], [-0.404, 6.3, 10.14], [-0.202, 3.15, 9.409], [-1.414, 22.049, 9.409], [-1.01, 15.749, 9.409], [-0.606, 9.45, 9.409], [0.0, 0.0, 8.217], [-1.212, 18.899, 8.217], [-0.808, 12.599, 8.217], [-0.404, 6.3, 8.217], [1.414, 3.15, 8.217], [0.202, 22.049, 8.217], [0.606, 15.749, 8.217], [1.01, 9.45, 8.217], [1.539, 1.205, 8.153], [0.327, 20.104, 8.153], [0.731, 13.804, 8.153], [1.135, 7.504, 8.153], [1.29, 5.095, 8.153], [0.077, 23.994, 8.153], [0.481, 17.694, 8.153], [0.886, 11.395, 8.153], [-0.202, 3.15, 7.065], [-1.414, 22.049, 7.065], [-1.01, 15.749, 7.065], [-0.606, 9.45, 7.065]]}}], "notes_on_the_results": {"notes": ["in the first cell, the atoms of the sheet's lowest plane lie from 1.77 to 2.28 Å over the contact's top plane, and the barriers are means over places that differ by up to 0.34 eV", "in the second cell, the atoms of the sheet's lowest plane lie from 1.75 to 2.27 Å over the contact's top plane, and the barriers are means over places that differ by up to 0.35 eV", "the sheet is polar, so its ionisation energy and affinity are those of the side that faces the contact; on the free sheet's far side the vacuum level differs from that side's by −0.71 eV, in r²SCAN"]}, "run_times": ["starting structure from the learned potential PET-MAD, 2 runs (99 to 123 atoms): 83 to 125 s each on 16 vCPUs (AMD EPYC).", "r²SCAN+rVV10 relaxation in our DFT code, 2 runs (99 to 123 atoms): 529 to 2,727 s each on 60 vCPUs (AMD EPYC).", "r²SCAN+rVV10 single point in our DFT code, 2 runs (99 to 123 atoms): 169 to 197 s each on 60 vCPUs (AMD EPYC).", "r²SCAN+rVV10 single points on the whole and its two parts in our DFT code, 2 runs (99 to 123 atoms): 198 to 333 s each on 60 vCPUs (AMD EPYC)."]}